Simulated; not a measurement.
{"formula": "Mg3NiO4", "space_group": "Cmmm", "property": "effective masses", "method": {"name": "r²SCAN+U without spin–orbit coupling or phonons, as the bare bands' conductivity masses, averaged over each edge's carriers at 300 K", "program": "The DFT code and BoltzTraP2 26.3.1"}, "notes": ["A carrier's mass is the harmonic mean over directions.", "The distance to the next band is the least at one k-point, among the states within 0.1 eV of the edge.", "The moments are held in their order, which a real crystal may have lost at 300 K. Another order, even of nearly the same energy, can halve or double a heavy mass.", "Values are capped at 50 mₑ. A heavier mass is only rough, and the interpolation's noise can make it far too light.", "These masses can depend strongly on the U, and with the same U two codes differed by a quarter in one of our tests. Real carriers in such a crystal may hop as small polarons, which are left out.", "The remaining notes are on the crystal's structure and ground state.", "In our tests on oxides of divalent Mn or Ni, the gap in r²SCAN with a U was mostly too narrow, by up to 1.8 eV.", "r²SCAN+U can choose the wrong magnetic order, or give one to a crystal that really has none."], "caution": "Some of these results are doubtful; see the notes after them.", "structure": {"cell": {"a": 5.927, "b": 8.39, "c": 2.973}, "sites": [["Mg", "2a", 0, 0, 0], ["Mg", "4f", 0.25, 0.25, 0.5], ["Ni", "2b", 0.5, 0, 0], ["O", "4h", 0.2478, 0, 0.5], ["O", "4i", 0, 0.2484, 0]], "relaxed_in": "r²SCAN+U (U = 2.4 eV on Ni)", "starting_structure": "a calculated one from the Open Quantum Materials Database"}, "values": {"electron_mass_mₑ": 4.2, "electron_masses_by_direction_mₑ": {"along c": 2.4, "along a": 3.5, "along b": "over 50"}, "electron_density_of_states_mass_mₑ": 9.1, "effective_density_of_conduction_states_at_300_K_per_cm3": 6.9e+20, "distance_to_the_next_conduction_band_of_its_spin_eV": 0.07, "hole_mass_mₑ": 1.9, "hole_masses_by_direction_mₑ": {"along a": 1.2, "along b": 2.5, "along c": 2.9}, "hole_density_of_states_mass_mₑ": 3.2, "effective_density_of_valence_states_at_300_K_per_cm3": 1.4e+20, "distance_to_the_next_valence_band_of_its_spin_eV": 0.0}, "ground_state": {"method": "r²SCAN+U", "program": "dft", "energy_above_hull_meV_per_atom": 8, "magnetic_order": "antiferromagnetic"}, "notes_on_the_results": {"notes": ["Electrons: 2.38 mₑ along c, 3.45 along a and 310 along b, with a harmonic mean of 4.20. Their density-of-states mass, with all bands and valleys, is 9.08 mₑ. At the edge's own wavevector, the next band of its spin lies 0.27 eV higher. Among the states within 0.1 eV of the edge, that vertical distance falls to about 0.07 eV.", "The magnetic cell is twice as large as the crystal's primitive cell. That folds the bands, so the next band can be the same one, brought from another wavevector.", "The remaining notes are on the crystal's structure and ground state.", "The crystal lies 8 meV per atom above another structure of this formula, one from the Materials Project in space group Pm-3m."], "on_the_method": {"known_error": "We have no test on magnets or on bands as narrow as its electrons', whose masses depend strongly on the functional and the U, and whose real carriers often hop as small polarons."}}, "run_times": {"this_property": ["r²SCAN+U single point with band energies, 5 runs (16 atoms, 270 k-points, spin-polarised): from 11 s (bands at 78 k-points) to 24 s (bands at 320 k-points) on 16 vCPUs (AMD EPYC), summing to 90 s.", "BoltzTraP2, band interpolation and Boltzmann transport (16 atoms, 8 bands, 575 irreducible k-points): 7 s on 4 vCPUs (AMD EPYC).", "Together these used 24 vCPU-minutes."]}}